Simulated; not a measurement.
{"formula": "HfCoSi2", "space_group": "Immm", "property": "plasma frequency and Fermi velocity", "method": {"name": "r²SCAN", "program": "The DFT code and BoltzTraP2 26.3.1", "known_error": "In our tests on 28 metals, its plasma frequencies missed the measured ones by 13% in the median and were mostly too high, most of all in the magnets Fe and FeSn, at 1.7 and 2.6 times the measured."}, "notes": ["BoltzTraP2 interpolated the bands from 766 irreducible k-points. The sums over the Fermi surface are at 300 K, without spin–orbit coupling. The plasma frequency is Drude's, unscreened. All electrons are taken to have one mean free path λ, which isn't calculated. Correlations that make electrons heavier are left out.", "The remaining notes are on the crystal's structure and ground state.", "r²SCAN puts the magnetic metals Cr, Fe and Co too low in energy beside many of their compounds, so one that has been made can seem unstable, most of all where that element is among its competing phases."], "structure": {"cell": {"a": 5.083, "b": 7.644, "c": 16.913}, "sites": [["Hf", "4i", 0, 0, 0.1406], ["Hf", "8l", 0, 0.2594, 0.4047], ["Co", "4g", 0, 0.2559, 0], ["Co", "8k", 0.25, 0.25, 0.25], ["Si", "4e", 0.2577, 0, 0], ["Si", "4f", 0.2629, 0.5, 0], ["Si", "4i", 0, 0, 0.296], ["Si", "4j", 0.5, 0, 0.2148], ["Si", "8l", 0, 0.3488, 0.1389]], "relaxed_in": "r²SCAN", "starting_structure": "a guess, made by putting other elements into another crystal's structure, and relaxing or resizing it with learned potentials"}, "values": {"plasma_frequency_eV": 2.51, "rms_fermi_velocity_1e5_m_per_s": 2.73, "resistivity_times_mean_free_path_1e-16_ohm_m2": 23.3, "lowest_plasma_frequency_eV": 1.95, "highest_plasma_frequency_eV": 3.33, "resistivity_times_mean_free_path_along_best_axis_1e-16_ohm_m2": 14.2, "resistivity_times_mean_free_path_along_worst_axis_1e-16_ohm_m2": 34.5}, "ground_state": {"method": "r²SCAN", "program": "dft", "energy_above_hull_meV_per_atom": 41, "magnetic_order": "none"}, "notes_on_the_results": {"notes": ["The plasma frequency is 3.33 eV along b, 2.00 along a and 1.95 along c, with a root mean square of 2.51. On their own k-mesh, these sums have 0.44 states per eV and atom at the Fermi level.", "The resistivity times λ is 14.2 × 10⁻¹⁶ Ω m² along b, 34.3 along a and 34.5 along c, with a harmonic mean of 23.3."]}, "run_times": {"this_property": ["r²SCAN single point with band energies, 7 runs (24 atoms, 135 k-points): from 15 s (bands at 48 k-points) to 3.3 min (bands at 766 k-points) on 16 vCPUs, summing to 10 min.", "BoltzTraP2, band interpolation and Boltzmann transport, 4 runs (24 atoms, 8 bands): from 3 s (48 irreducible k-points) to 5 s (766 irreducible k-points) on 4 vCPUs (AMD EPYC), summing to 15 s.", "Together these used 2.7 vCPU-hours."]}}